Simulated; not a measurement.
{"material": "VPt₃ on SiGe(110)", "family": "metallic compounds on silicon and germanium", "design": {"semiconductor": "SiGe", "face": "(110)", "contact": "VPt3"}, "name": "VPt₃ on SiGe(110)", "semiconductor": "SiGe", "semiconductor_face": "(110)", "contact": "VPt3", "contact_structure": "relaxed from COD 2311011", "contact_space_group": "I4/mmm", "spin": "none, so any magnetic order is left out", "terminating_element": null, "segregated_element": null, "method": "Periodic cells of alternating semiconductor and contact, each with two interfaces and its own orientation of the contact, which takes the strain. The learned potential PET-MAD chose each cell's endings and arrangement. Our DFT code then relaxed all but the semiconductor's middle in r²SCAN (PAW, 480 eV). A barrier joins r²SCAN's Fermi level to the bulk's HSE06 band edges through the electrostatic potential in that middle, with spin–orbit coupling in the valence edge. It and the interface energy are means of the cell's two interfaces. The interface energy is against the bulk semiconductor and the strained contact, whose strain energy is the learned potential's, at the chemical potentials given, which are in the middle of any range that is left free, and against the pure element for any added atoms. That with no reservoir has each cell at the potentials that favour it least, of those that the two crystals allow. A relaxation has settled once its forces are under 0.12 eV/Å and the next step promises under 0.03 eV, or once they are under 0.35 eV/Å and two steps have gained under 0.03 eV.", "check_against_measurements": {"summary": "This method failed its comparison with measurements on such contacts. Against published barriers of 12 compound contacts on Si and Ge, half of them sputtered nitrides and most with one reading, it was 0.30 eV off (root mean square). The difference between two contacts was 0.36 eV off, which is worse than the 0.26 eV of predicting none, and had the right sign in only 7 of 18 pairs that differ by 0.2 eV or more. Three of the nitrides, including the worst miss, had an amorphous layer at the interface, which the calculation lacks, but it fails without them too. SiGe and interface energies are unchecked. So these values are this method's, and aren't known to be a real contact's.", "properties": {}}, "notes": ["every interface is clean and at 0 K; the search lets the outer 3 to 4 Å of each crystal mix, which for a reactive metal can take up most or all of the contact, as that may be only 11 Å thick", "the search is short and can miss the lowest arrangement, and the barriers have no image lowering or band bending", "the k-mesh is shifted to leave out the zone's centre, so states at a band's very edge aren't sampled; a negative barrier means that the Fermi level lies in the band, and its size is rough", "VASP supplied the band edges' small steps from the k-mesh to the true extrema, and the spin–orbit shift", "SiGe is an ordered crystal, which stands for the alloy with equal parts"], "caution": "Some of these results are doubtful; see the notes after them.", "electron_barrier_eV": 0.89, "hole_barrier_eV": 0.15, "hse06_band_gap_eV": 1.03, "interface_energy_J_per_m2": -0.26, "interface_energy_with_no_reservoir_J_per_m2": 0.16, "values_are": "means over the cells", "cells_without_a_result": 0, "barrier_standard_error_eV": 0.1, "barrier_standard_error_is": "from the 0.14 eV by which such a contact's cells usually scatter", "chemical_potentials_against_the_elements_eV": {"Si": 0.01, "Ge": 0.01, "V": -0.99, "Pt": -0.32}, "cells": [{"contact_face": "(001)", "contact_strains_percent": [1.4, -4.4], "area_angstrom2": 87.0, "formula": "Ge57Pt67Si56V18", "electron_barrier_eV": 0.91, "hole_barrier_eV": 0.12, "interface_energy_J_per_m2": -0.49, "rough_electron_barriers_at_the_semiconductors_upper_and_lower_faces_from_the_field_in_its_middle_eV": [1.02, 0.8], "k_mesh": [4, 2, 1], "largest_force_eV_per_angstrom": 0.062, "relaxation_settled": true, "thickest_mixed_layer_angstrom": 4.8, "contact_atoms": 85, "contact_atoms_over_3.6_angstrom_from_the_semiconductors": 35, "structure_from_the_learned_potential": {"lattice_angstrom": [[7.841, 0.0, 0.0], [0.0, 11.089, 0.0], [-3.712, -0.463, 41.487]], "species": ["V", "V", "V", "V", "V", "V", "Pt", "Pt", "Pt", "Pt", "Pt", "Pt", "Ge", "Si", "Ge", "Pt", "Pt", "Si", "Pt", "Si", "Pt", "Si", "Pt", "Pt", "Pt", "Si", "Ge", "Pt", "Pt", "Pt", "Pt", "Ge", "Si", "Ge", "Ge", "Si", "Ge", "Ge", "Si", "Pt", "Si", "Ge", "Si", "Si", "Ge", "Ge", "Si", "Ge", "Si", "Si", "Si", "Si", "Ge", "Ge", "Ge", "Ge", "Si", "Si", "Si", "Si", "Ge", "Ge", "Ge", "Ge", "Si", "Si", "Si", "Si", "Ge", "Ge", "Ge", "Ge", "Si", "Si", "Si", "Si", "Ge", "Ge", "Ge", "Ge", "Si", "Si", "Si", "Si", "Ge", "Ge", "Ge", "Ge", "Si", "Si", "Si", "Si", "Ge", "Ge", "Ge", "Ge", "Si", "Si", "Si", "Si", "Ge", "Ge", "Ge", "Ge", "Ge", "Si", "Ge", "Si", "Ge", "Ge", "Si", "Si", "Ge", "Ge", "Ge", "Si", "Si", "Ge", "Ge", "Pt", "Ge", "Ge", "Si", "Si", "Si", "Pt", "Pt", "Ge", "Ge", "Si", "Pt", "Si", "Ge", "Si", "Pt", "Pt", "Pt", "Pt", "Pt", "Ge", "Si", "Pt", "Si", "Pt", "Pt", "Pt", "Ge", "Si", "Si", "Ge", "Pt", "Pt", "Pt", "Pt", "Pt", "Pt", "V", "V", "V", "V", "V", "V", "Pt", "Pt", "Pt", "Pt", "Pt", "Pt", "Pt", "Pt", "Pt", "Pt", "Pt", "Pt", "V", "V", "V", "V", "V", "V", "Pt", "Pt", "Pt", "Pt", "Pt", "Pt", "Pt", "Pt", "Pt", "Pt", "Pt", "Pt", "Pt", "Pt", "Pt", "Pt", "Pt", "Pt"], "cartesian_positions_angstrom": [[5.887, 3.344, -15.832], [0.064, 8.744, -15.767], [3.956, 8.79, -15.775], [0.052, 4.913, -15.832], [-0.074, 1.544, -15.734], [4.111, 1.533, -15.735], [2.137, 6.962, -15.458], [5.891, 6.835, -15.44], [2.036, 10.859, -15.314], [5.919, 10.912, -15.25], [2.033, 2.712, -14.902], [7.424, 3.301, -13.744], [2.527, 4.964, -14.064], [1.915, 8.65, -13.848], [5.961, 8.692, -13.89], [4.575, 3.428, -13.65], [0.086, 10.128, -13.474], [1.983, 0.979, -13.236], [0.146, 6.186, -13.642], [5.99, 1.323, -13.375], [3.884, 9.978, -13.445], [5.673, 5.595, -13.429], [3.987, 1.386, -11.832], [0.022, 1.194, -11.661], [1.002, 8.151, -11.624], [3.394, 8.424, -11.604], [0.046, 3.633, -11.273], [2.793, 4.138, -11.487], [5.842, 9.003, -11.37], [2.22, 10.569, -11.015], [4.639, 6.348, -11.275], [5.291, 3.874, -11.152], [1.134, 5.793, -11.56], [7.696, 10.195, -10.219], [2.06, 2.02, -10.192], [4.457, 10.545, -10.14], [5.938, 1.463, -9.971], [6.38, 7.146, -9.774], [3.125, 5.623, -9.584], [0.871, 6.411, -9.298], [5.97, 2.901, -7.981], [3.874, 9.602, -7.931], [1.976, 2.79, -7.859], [1.868, 8.151, -7.928], [0.135, 4.357, -7.971], [-0.017, 9.652, -7.768], [5.864, 8.286, -7.721], [3.924, 4.186, -7.814], [-0.02, 0.04, -5.902], [0.038, 5.524, -5.87], [3.917, -0.026, -5.973], [3.914, 5.543, -5.851], [5.902, 6.874, -5.822], [5.873, 1.453, -5.974], [1.97, 6.945, -5.852], [1.961, 1.376, -5.912], [1.96, 2.772, -3.921], [1.96, 8.317, -3.921], [5.881, 2.772, -3.921], [5.881, 8.317, -3.921], [0.0, 9.703, -3.921], [0.0, 4.158, -3.921], [3.921, 9.703, -3.921], [3.921, 4.158, -3.921], [3.921, 5.545, -1.96], [3.921, 0.0, -1.96], [0.0, 5.545, -1.96], [0.0, 0.0, -1.96], [1.96, 1.386, -1.96], [1.96, 6.931, -1.96], [5.881, 1.386, -1.96], [5.881, 6.931, -1.96], [5.881, 8.317, 0.0], [5.881, 2.772, 0.0], [1.96, 8.317, 0.0], [1.96, 2.772, 0.0], [3.921, 4.158, 0.0], [3.921, 9.703, 0.0], [0.0, 4.158, 0.0], [0.0, 9.703, 0.0], [0.0, 0.0, 1.96], [0.0, 5.545, 1.96], [3.921, 0.0, 1.96], [3.921, 5.545, 1.96], [5.881, 6.931, 1.96], [5.881, 1.386, 1.96], [1.96, 6.931, 1.96], [1.96, 1.386, 1.96], [1.96, 2.772, 3.921], [1.96, 8.317, 3.921], [5.881, 2.772, 3.921], [5.881, 8.317, 3.921], [0.0, 9.703, 3.921], [0.0, 4.158, 3.921], [3.921, 9.703, 3.921], [3.921, 4.158, 3.921], [3.891, 5.526, 5.89], [3.904, 0.026, 5.859], [0.008, 5.509, 5.956], [0.013, 0.002, 5.869], [1.942, 1.425, 5.951], [1.984, 6.972, 5.952], [5.874, 1.384, 5.842], [5.88, 6.882, 5.833], [0.118, 9.628, 7.755], [5.928, 8.344, 7.706], [3.799, 4.143, 7.856], [5.698, 2.672, 7.848], [7.688, 4.094, 7.962], [4.133, 9.908, 7.899], [2.141, 8.38, 7.974], [1.842, 2.757, 8.015], [5.314, 0.773, 9.35], [5.737, 6.953, 9.61], [7.719, 11.102, 9.656], [3.865, 5.468, 9.858], [7.644, 5.531, 9.933], [1.871, 6.92, 9.938], [1.775, 1.622, 10.21], [4.055, 1.251, 11.385], [5.546, 8.514, 11.47], [4.679, 3.873, 11.61], [7.536, 9.816, 11.626], [3.618, 9.998, 11.794], [0.084, 2.355, 11.891], [1.688, 8.357, 12.004], [7.09, 4.553, 12.042], [6.244, 0.594, 12.709], [0.009, 6.725, 12.795], [3.267, 6.886, 13.067], [5.567, 7.171, 13.541], [1.107, 3.977, 13.564], [3.306, 2.069, 13.576], [1.195, 10.213, 13.723], [3.351, 4.711, 13.849], [3.417, 9.154, 14.064], [0.871, 1.497, 14.048], [0.145, 8.194, 14.802], [4.849, 0.307, 14.91], [5.606, 4.937, 15.432], [5.633, 9.039, 15.363], [0.066, 3.744, 15.693], [6.676, 1.573, 15.728], [4.134, 7.054, 15.862], [4.278, 2.89, 15.917], [0.118, 10.658, 15.994], [2.479, 0.76, 16.032], [2.395, 4.513, 16.094], [2.148, 8.363, 16.169], [0.113, 6.265, 16.222], [5.806, 10.073, 17.533], [2.051, 2.656, 17.644], [2.186, 6.357, 17.676], [6.028, 6.328, 17.757], [2.268, 10.064, 17.778], [6.278, 2.735, 17.766], [0.134, 8.472, 17.951], [4.207, 1.03, 18.009], [4.168, 4.562, 18.072], [4.187, 8.271, 18.085], [0.209, 0.872, 18.149], [0.249, 4.622, 18.2], [4.167, 6.477, 19.882], [4.181, 2.767, 19.89], [4.167, 10.174, 19.85], [0.23, 6.51, 19.884], [0.255, 2.766, 19.95], [0.247, 10.155, 19.923], [6.132, 8.335, 19.887], [6.128, 4.611, 19.95], [6.128, 0.894, 19.896], [2.195, 8.297, 19.881], [2.219, 4.613, 19.908], [2.219, 0.926, 19.876], [2.227, 10.129, 21.86], [2.203, 6.532, 21.872], [2.201, 2.77, 21.905], [6.125, 10.191, 21.94], [6.148, 6.482, 21.924], [6.129, 2.758, 21.885], [4.169, 8.349, 21.906], [4.17, 4.648, 21.897], [4.162, 0.872, 21.893], [0.252, 8.329, 21.95], [0.257, 4.662, 21.912], [0.252, 0.894, 21.924], [2.218, 8.342, 23.944], [2.23, 4.642, 23.838], [2.209, 0.93, 23.865], [6.136, 8.329, 23.908], [6.134, 4.589, 23.886], [6.136, 0.982, 23.899], [4.187, 10.173, 24.01], [4.187, 6.475, 23.921], [4.168, 2.752, 23.816], [0.241, 10.18, 23.995], [0.263, 6.454, 23.948], [0.263, 2.807, 23.888]]}, "structure_relaxed_in_r2scan": {"lattice_angstrom": [[7.841, 0.0, 0.0], [0.0, 11.089, 0.0], [-3.742, -0.503, 41.427]], "species": ["V", "V", "V", "V", "V", "V", "Pt", "Pt", "Pt", "Pt", "Pt", "Pt", "Ge", "Si", "Ge", "Pt", "Pt", "Si", "Pt", "Si", "Pt", "Si", "Pt", "Pt", "Pt", "Si", "Ge", "Pt", "Pt", "Pt", "Pt", "Ge", "Si", "Ge", "Ge", "Si", "Ge", "Ge", "Si", "Pt", "Si", "Ge", "Si", "Si", "Ge", "Ge", "Si", "Ge", "Si", "Si", "Si", "Si", "Ge", "Ge", "Ge", "Ge", "Si", "Si", "Si", "Si", "Ge", "Ge", "Ge", "Ge", "Si", "Si", "Si", "Si", "Ge", "Ge", "Ge", "Ge", "Si", "Si", "Si", "Si", "Ge", "Ge", "Ge", "Ge", "Si", "Si", "Si", "Si", "Ge", "Ge", "Ge", "Ge", "Si", "Si", "Si", "Si", "Ge", "Ge", "Ge", "Ge", "Si", "Si", "Si", "Si", "Ge", "Ge", "Ge", "Ge", "Ge", "Si", "Ge", "Si", "Ge", "Ge", "Si", "Si", "Ge", "Ge", "Ge", "Si", "Si", "Ge", "Ge", "Pt", "Ge", "Ge", "Si", "Si", "Si", "Pt", "Pt", "Ge", "Ge", "Si", "Pt", "Si", "Ge", "Si", "Pt", "Pt", "Pt", "Pt", "Pt", "Ge", "Si", "Pt", "Si", "Pt", "Pt", "Pt", "Ge", "Si", "Si", "Ge", "Pt", "Pt", "Pt", "Pt", "Pt", "Pt", "V", "V", "V", "V", "V", "V", "Pt", "Pt", "Pt", "Pt", "Pt", "Pt", "Pt", "Pt", "Pt", "Pt", "Pt", "Pt", "V", "V", "V", "V", "V", "V", "Pt", "Pt", "Pt", "Pt", "Pt", "Pt", "Pt", "Pt", "Pt", "Pt", "Pt", "Pt", "Pt", "Pt", "Pt", "Pt", "Pt", "Pt"], "cartesian_positions_angstrom": [[5.878, 3.273, -15.768], [0.063, 8.848, -15.768], [3.96, 8.807, -15.73], [0.108, 4.964, -15.826], [-0.044, 1.549, -15.66], [4.056, 1.57, -15.764], [2.099, 6.99, -15.437], [5.934, 6.915, -15.415], [2.049, 10.866, -15.277], [5.877, 11.004, -15.202], [2.038, 2.732, -14.834], [7.421, 3.374, -13.734], [2.505, 4.996, -14.034], [1.897, 8.684, -13.832], [5.96, 8.769, -13.866], [4.563, 3.543, -13.661], [0.08, 10.203, -13.446], [2.05, 0.995, -13.184], [0.141, 6.23, -13.592], [6.042, 1.371, -13.328], [3.872, 9.996, -13.36], [5.686, 5.652, -13.43], [4.076, 1.506, -11.821], [0.077, 1.272, -11.623], [1.035, 8.182, -11.614], [3.409, 8.42, -11.554], [-0.021, 3.724, -11.24], [2.814, 4.175, -11.445], [5.87, 8.94, -11.357], [2.288, 10.621, -11.039], [4.627, 6.351, -11.259], [5.279, 3.871, -11.148], [1.167, 5.819, -11.548], [7.712, 10.218, -10.272], [2.105, 2.064, -10.202], [4.506, 10.536, -10.134], [5.973, 1.402, -9.92], [6.368, 7.098, -9.723], [3.146, 5.628, -9.528], [0.854, 6.351, -9.272], [5.966, 2.883, -7.955], [3.836, 9.607, -7.938], [1.992, 2.76, -7.846], [1.845, 8.13, -7.96], [0.131, 4.302, -7.934], [-0.037, 9.658, -7.811], [5.83, 8.302, -7.723], [3.919, 4.175, -7.794], [-0.016, 0.022, -5.905], [0.025, 5.525, -5.86], [3.908, -0.034, -5.96], [3.914, 5.543, -5.838], [5.893, 6.881, -5.827], [5.869, 1.434, -5.962], [1.962, 6.94, -5.87], [1.957, 1.362, -5.898], [1.96, 2.772, -3.921], [1.96, 8.317, -3.921], [5.881, 2.772, -3.921], [5.881, 8.317, -3.921], [0.0, 9.703, -3.921], [0.0, 4.158, -3.921], [3.921, 9.703, -3.921], [3.921, 4.158, -3.921], [3.921, 5.545, -1.96], [3.921, 0.0, -1.96], [0.0, 5.545, -1.96], [0.0, 0.0, -1.96], [1.96, 1.386, -1.96], [1.96, 6.931, -1.96], [5.881, 1.386, -1.96], [5.881, 6.931, -1.96], [5.881, 8.317, 0.0], [5.881, 2.772, 0.0], [1.96, 8.317, 0.0], [1.96, 2.772, 0.0], [3.921, 4.158, 0.0], [3.921, 9.703, 0.0], [0.0, 4.158, 0.0], [0.0, 9.703, 0.0], [0.0, 0.0, 1.96], [0.0, 5.545, 1.96], [3.921, 0.0, 1.96], [3.921, 5.545, 1.96], [5.881, 6.931, 1.96], [5.881, 1.386, 1.96], [1.96, 6.931, 1.96], [1.96, 1.386, 1.96], [1.96, 2.772, 3.921], [1.96, 8.317, 3.921], [5.881, 2.772, 3.921], [5.881, 8.317, 3.921], [0.0, 9.703, 3.921], [0.0, 4.158, 3.921], [3.921, 9.703, 3.921], [3.921, 4.158, 3.921], [3.894, 5.524, 5.885], [3.909, 0.012, 5.859], [0.006, 5.509, 5.966], [0.01, -0.009, 5.867], [1.942, 1.406, 5.938], [1.988, 6.966, 5.957], [5.873, 1.381, 5.846], [5.878, 6.878, 5.838], [0.11, 9.603, 7.749], [5.922, 8.321, 7.718], [3.802, 4.146, 7.848], [5.699, 2.671, 7.858], [7.695, 4.082, 7.992], [4.142, 9.902, 7.911], [2.142, 8.374, 7.979], [1.865, 2.745, 7.986], [5.309, 0.761, 9.334], [5.712, 6.929, 9.633], [7.718, 11.106, 9.63], [3.848, 5.438, 9.865], [7.66, 5.552, 9.943], [1.877, 6.926, 9.974], [1.78, 1.625, 10.193], [4.045, 1.247, 11.374], [5.542, 8.538, 11.46], [4.713, 3.858, 11.594], [7.537, 9.804, 11.578], [3.603, 10.0, 11.706], [0.125, 2.36, 11.887], [1.707, 8.421, 12.05], [7.147, 4.566, 12.076], [6.299, 0.639, 12.584], [0.003, 6.787, 12.801], [3.276, 6.952, 13.081], [5.564, 7.235, 13.574], [1.144, 4.018, 13.584], [3.329, 2.166, 13.546], [1.221, 10.241, 13.725], [3.374, 4.778, 13.856], [3.483, 9.236, 14.053], [0.888, 1.518, 14.066], [0.117, 8.248, 14.835], [4.891, 0.427, 14.755], [5.643, 5.024, 15.37], [5.64, 9.14, 15.412], [0.057, 3.784, 15.683], [6.633, 1.69, 15.689], [4.113, 7.118, 15.863], [4.339, 2.978, 15.896], [-0.017, 10.756, 15.918], [2.505, 0.776, 16.001], [2.407, 4.523, 16.109], [2.159, 8.441, 16.098], [0.133, 6.286, 16.194], [5.889, 10.044, 17.634], [2.109, 2.668, 17.639], [2.198, 6.365, 17.652], [6.032, 6.388, 17.705], [2.212, 10.072, 17.748], [6.273, 2.743, 17.778], [0.166, 8.35, 17.939], [4.224, 0.929, 17.938], [4.21, 4.572, 18.045], [4.152, 8.277, 18.08], [0.217, 0.904, 18.085], [0.23, 4.634, 18.18], [4.166, 6.46, 19.883], [4.188, 2.751, 19.842], [4.172, 10.164, 19.834], [0.235, 6.495, 19.903], [0.252, 2.763, 19.914], [0.24, 10.132, 19.846], [6.126, 8.305, 19.865], [6.126, 4.618, 19.918], [6.138, 0.877, 19.86], [2.201, 8.288, 19.865], [2.216, 4.6, 19.877], [2.214, 0.915, 19.835], [2.2, 10.12, 21.832], [2.198, 6.52, 21.847], [2.214, 2.762, 21.867], [6.126, 10.184, 21.899], [6.139, 6.473, 21.913], [6.115, 2.768, 21.852], [4.175, 8.328, 21.888], [4.162, 4.61, 21.886], [4.173, 0.879, 21.855], [0.236, 8.328, 21.929], [0.269, 4.65, 21.915], [0.246, 0.865, 21.891], [2.203, 8.322, 23.91], [2.201, 4.611, 23.896], [2.214, 0.904, 23.821], [6.126, 8.317, 23.902], [6.136, 4.562, 23.875], [6.132, 0.967, 23.892], [4.175, 10.168, 23.943], [4.169, 6.456, 23.921], [4.156, 2.719, 23.836], [0.24, 10.161, 23.979], [0.256, 6.44, 23.961], [0.276, 2.786, 23.842]]}}, {"contact_face": "(110)", "contact_strains_percent": [1.4, 0.1], "area_angstrom2": 43.5, "formula": "Ge23Pt37Si24V10", "electron_barrier_eV": 0.86, "hole_barrier_eV": 0.17, "interface_energy_J_per_m2": -0.02, "rough_electron_barriers_at_the_semiconductors_upper_and_lower_faces_from_the_field_in_its_middle_eV": [0.76, 0.96], "depth_of_the_deepest_atom_whose_bonding_differs_from_the_bulks_angstrom": 4.4, "k_mesh": [6, 4, 1], "largest_force_eV_per_angstrom": 0.096, "relaxation_settled": true, "thickest_mixed_layer_angstrom": 4.8, "contact_atoms": 47, "contact_atoms_over_3.6_angstrom_from_the_semiconductors": 24, "structure_from_the_learned_potential": {"lattice_angstrom": [[0.0, 5.545, 0.0], [-7.841, 0.0, 0.0], [0.925, 2.637, 38.328]], "species": ["Pt", "Pt", "Pt", "Pt", "V", "V", "Pt", "Pt", "Si", "Ge", "Pt", "Pt", "Ge", "Si", "Pt", "Pt", "Si", "Pt", "Si", "Ge", "Ge", "Si", "Pt", "Ge", "Si", "Si", "Ge", "Ge", "Si", "Si", "Ge", "Ge", "Si", "Si", "Ge", "Ge", "Si", "Si", "Ge", "Ge", "Si", "Si", "Ge", "Ge", "Si", "Si", "Ge", "Ge", "Si", "Si", "Ge", "Ge", "Ge", "Ge", "Pt", "Si", "Si", "Ge", "Si", "Ge", "Si", "Pt", "Pt", "Pt", "Pt", "Si", "Pt", "Pt", "V", "V", "Pt", "Pt", "Pt", "Pt", "V", "V", "Pt", "Pt", "Pt", "Pt", "Pt", "Pt", "V", "V", "Pt", "Pt", "Pt", "Pt", "Pt", "Pt", "V", "V", "Pt", "Pt"], "cartesian_positions_angstrom": [[-4.955, 4.67, -15.471], [-8.889, 4.7, -15.48], [-4.959, 1.912, -15.438], [-8.977, 1.959, -15.428], [-2.983, 0.572, -14.325], [-6.927, 3.251, -14.189], [-7.04, 0.632, -13.944], [-2.993, 3.422, -13.75], [-5.18, 4.671, -13.063], [-8.828, 4.713, -12.939], [-4.765, 1.517, -12.739], [-1.964, 1.204, -11.87], [-7.579, 2.546, -11.752], [-3.57, 3.217, -11.431], [-4.828, 5.077, -10.718], [-5.592, 2.32, -10.139], [-1.293, -0.145, -10.011], [-1.729, 3.059, -9.9], [-3.433, 1.33, -9.519], [-6.925, 0.391, -9.247], [-5.35, 4.266, -8.31], [-6.751, 2.391, -7.866], [-3.004, 4.927, -8.239], [-1.087, 3.414, -7.345], [-3.831, 0.057, -6.079], [-0.104, -0.162, -5.933], [-5.935, 1.272, -5.877], [-1.875, 1.476, -5.868], [-1.96, 2.772, -3.921], [-5.881, 2.772, -3.921], [-3.921, 4.158, -3.921], [0.0, 4.158, -3.921], [0.0, 0.0, -1.96], [-3.921, 0.0, -1.96], [-1.96, 1.386, -1.96], [-5.881, 1.386, -1.96], [-5.881, 2.772, 0.0], [-1.96, 2.772, 0.0], [0.0, 4.158, 0.0], [-3.921, 4.158, 0.0], [-3.921, 0.0, 1.96], [0.0, 0.0, 1.96], [-5.881, 1.386, 1.96], [-1.96, 1.386, 1.96], [-1.96, 2.772, 3.921], [-5.881, 2.772, 3.921], [-3.921, 4.158, 3.921], [0.0, 4.158, 3.921], [-0.031, 0.041, 5.864], [-3.876, -0.007, 5.841], [-1.966, 1.463, 5.955], [-5.849, 1.323, 5.821], [-3.938, 4.339, 7.912], [-0.246, 4.34, 7.883], [-6.196, 0.922, 8.25], [-2.172, 2.733, 8.12], [-6.029, 3.223, 8.502], [-3.896, 0.958, 9.27], [-0.061, 5.86, 9.855], [-1.812, 2.911, 10.559], [-6.05, 3.235, 10.858], [-5.625, 5.715, 10.974], [-0.209, 4.478, 11.798], [-0.048, 1.733, 11.796], [-3.911, 2.242, 11.664], [-3.998, 4.583, 12.262], [-2.193, 0.382, 13.067], [-6.019, 3.124, 13.337], [-2.017, 3.142, 13.381], [-6.045, 0.461, 13.51], [-0.145, 4.572, 14.618], [-0.201, 1.748, 14.625], [-4.026, 1.782, 14.629], [-4.079, 4.576, 14.658], [-6.014, 3.18, 16.059], [-2.106, 0.416, 15.972], [-2.104, 3.206, 16.011], [-6.021, 0.42, 16.064], [-4.048, 1.799, 17.384], [-0.14, 4.563, 17.384], [-4.061, 4.563, 17.417], [-0.155, 1.796, 17.377], [-6.015, 0.409, 18.776], [-2.096, 3.175, 18.734], [-2.103, 0.407, 18.761], [-6.023, 3.182, 18.759], [-4.062, 4.568, 20.143], [-0.128, 1.789, 20.101], [-4.073, 1.795, 20.108], [-0.134, 4.567, 20.118], [-6.028, 3.204, 21.524], [-2.095, 0.394, 21.48], [-2.097, 3.165, 21.448], [-6.018, 0.393, 21.486]]}, "structure_relaxed_in_r2scan": {"lattice_angstrom": [[0.0, 5.545, 0.0], [-7.841, 0.0, 0.0], [0.915, 2.694, 38.287]], "species": ["Pt", "Pt", "Pt", "Pt", "V", "V", "Pt", "Pt", "Si", "Ge", "Pt", "Pt", "Ge", "Si", "Pt", "Pt", "Si", "Pt", "Si", "Ge", "Ge", "Si", "Pt", "Ge", "Si", "Si", "Ge", "Ge", "Si", "Si", "Ge", "Ge", "Si", "Si", "Ge", "Ge", "Si", "Si", "Ge", "Ge", "Si", "Si", "Ge", "Ge", "Si", "Si", "Ge", "Ge", "Si", "Si", "Ge", "Ge", "Ge", "Ge", "Pt", "Si", "Si", "Ge", "Si", "Ge", "Si", "Pt", "Pt", "Pt", "Pt", "Si", "Pt", "Pt", "V", "V", "Pt", "Pt", "Pt", "Pt", "V", "V", "Pt", "Pt", "Pt", "Pt", "Pt", "Pt", "V", "V", "Pt", "Pt", "Pt", "Pt", "Pt", "Pt", "V", "V", "Pt", "Pt"], "cartesian_positions_angstrom": [[-4.928, 4.606, -15.437], [-8.872, 4.683, -15.431], [-4.923, 1.842, -15.422], [-8.976, 1.914, -15.392], [-2.977, 0.513, -14.275], [-6.889, 3.232, -14.208], [-7.017, 0.586, -13.896], [-2.972, 3.363, -13.714], [-5.172, 4.694, -13.046], [-8.833, 4.69, -12.915], [-4.766, 1.533, -12.732], [-1.925, 1.196, -11.843], [-7.537, 2.576, -11.763], [-3.495, 3.264, -11.408], [-4.747, 5.11, -10.722], [-5.524, 2.403, -10.123], [-1.205, -0.108, -9.962], [-1.609, 3.126, -9.95], [-3.35, 1.341, -9.65], [-6.848, 0.452, -9.219], [-5.348, 4.304, -8.3], [-6.748, 2.444, -7.853], [-2.98, 4.987, -8.263], [-1.078, 3.477, -7.326], [-3.84, 0.068, -6.078], [-0.148, -0.153, -5.919], [-5.97, 1.259, -5.887], [-1.888, 1.511, -5.908], [-1.96, 2.772, -3.921], [-5.881, 2.772, -3.921], [-3.921, 4.158, -3.921], [0.0, 4.158, -3.921], [0.0, 0.0, -1.96], [-3.921, 0.0, -1.96], [-1.96, 1.386, -1.96], [-5.881, 1.386, -1.96], [-5.881, 2.772, 0.0], [-1.96, 2.772, 0.0], [0.0, 4.158, 0.0], [-3.921, 4.158, 0.0], [-3.921, 0.0, 1.96], [0.0, 0.0, 1.96], [-5.881, 1.386, 1.96], [-1.96, 1.386, 1.96], [-1.96, 2.772, 3.921], [-5.881, 2.772, 3.921], [-3.921, 4.158, 3.921], [0.0, 4.158, 3.921], [-0.049, 0.031, 5.835], [-3.88, -0.007, 5.852], [-1.972, 1.47, 5.958], [-5.878, 1.312, 5.823], [-3.862, 4.344, 7.93], [-0.192, 4.362, 7.89], [-6.106, 0.987, 8.255], [-2.103, 2.748, 8.144], [-5.945, 3.269, 8.524], [-3.839, 0.952, 9.289], [0.031, 5.899, 9.863], [-1.797, 2.98, 10.594], [-6.047, 3.253, 10.875], [-5.563, 5.741, 11.011], [-0.151, 4.5, 11.802], [-0.006, 1.747, 11.796], [-3.875, 2.27, 11.707], [-3.967, 4.589, 12.306], [-2.146, 0.391, 13.088], [-5.977, 3.121, 13.367], [-1.989, 3.142, 13.448], [-6.028, 0.462, 13.548], [-0.13, 4.574, 14.633], [-0.188, 1.754, 14.635], [-4.0, 1.774, 14.659], [-4.058, 4.579, 14.671], [-5.992, 3.178, 16.055], [-2.087, 0.414, 16.023], [-2.084, 3.208, 16.02], [-6.0, 0.419, 16.089], [-4.029, 1.806, 17.399], [-0.126, 4.565, 17.401], [-4.044, 4.563, 17.412], [-0.132, 1.806, 17.386], [-6.017, 0.416, 18.792], [-2.085, 3.187, 18.748], [-2.086, 0.408, 18.761], [-6.004, 3.19, 18.782], [-4.036, 4.574, 20.143], [-0.115, 1.784, 20.109], [-4.066, 1.794, 20.111], [-0.124, 4.571, 20.138], [-6.026, 3.205, 21.484], [-2.084, 0.413, 21.456], [-2.081, 3.148, 21.427], [-6.01, 0.391, 21.489]]}}], "notes_on_the_results": {"notes": ["at hole barriers under 0.13 eV the Fermi level is inside r²SCAN's own valence band, whose holes may hold the barrier up", "in all of its cells the two crystals have mixed, so the interface isn't abrupt: the barrier there is that of the mixed layer found, and not of the contact's own crystal and face, and the interface energy includes the heat of that reaction, as far as this thin cell and short search let it go", "the search could add or remove atoms at the chemical potentials given, as if from a reservoir, and the interface energy includes what that gained; had the two crystals been their only source, with pure elements left over, the same cells would give 0.16 J/m², or less if those elements reacted in turn"]}, "run_times": ["structure search with the learned potential PET-MAD, 3 runs (94 to 198 atoms): 578 to 996 s each on 16 vCPUs (AMD EPYC, Intel Xeon).", "r²SCAN relaxation in our DFT code, 2 runs (94 to 198 atoms): 141 to 436 s each on 16 vCPUs (AMD EPYC, Intel Xeon).", "r²SCAN single point in our DFT code (198 atoms): 492 s on 60 vCPUs (Intel Xeon).", "r²SCAN single point in our DFT code (94 atoms): 166 s on 16 vCPUs (AMD EPYC)."]}